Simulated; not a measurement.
{"formula": "La2ZnO2", "space_group": "I4/mmm", "property": "Bader charges", "method": {"name": "r²SCAN, with Bader's analysis of the density", "program": "our DFT code", "known_error": "In our tests on over 100 crystals, our DFT code's and VASP's mean charges of an element differed by 0.01 e in the median, and by about 0.3 e at most, in perchlorates, where our DFT code's match a calculation with all the electrons."}, "notes": ["A Bader charge is not an oxidation state: in a salt it's usually smaller, and in an alloy it also counts how the atoms share the space.", "Our own script averages the atoms' charges, and gives any maximum of the density on a bond between two like atoms of a non-metal or metalloid to those atoms.", "Electrons between the atoms, as in an electride, count as an atom's unless the density has a maximum there."], "structure": {"cell": {"a": 4.151, "c": 12.72}, "sites": [["La", "4e", 0, 0, 0.3431], ["Zn", "2a", 0, 0, 0], ["O", "4d", 0, 0.5, 0.25]], "relaxed_in": "r²SCAN", "starting_structure": "a calculated one from the Alexandria database"}, "values": {"mean_charges_e": {"La": 1.88, "Zn": -1.02, "O": -1.37}, "mean_basin_volumes_Å3": {"La": 22.0, "Zn": 36.6, "O": 14.5}}, "ground_state": {"method": "r²SCAN", "program": "our DFT code", "energy_above_hull_meV_per_atom": 92, "magnetic_order": "none"}, "run_times": {"this_property": ["Our DFT code, r²SCAN single point with Bader charges (5 atoms, 800 k-points): 14 s on 4 vCPUs (AMD EPYC)."]}}